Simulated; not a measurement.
{"material": "ScH₂ on AlGaN₂(10-10)", "family": "contacts to nitride semiconductors", "design": {"semiconductor": "AlGaN2", "face": "(10-10)", "contact": "ScH2"}, "name": "ScH₂ on AlGaN₂(10-10)", "semiconductor": "AlGaN2", "semiconductor_face": "(10-10)", "contact": "ScH2", "contact_structure": "relaxed from COD 9009038", "contact_space_group": "Fm-3m", "spin": "none, so any magnetic order is left out", "terminating_element": null, "segregated_element": null, "method": "Periodic cells of alternating semiconductor and contact, each with two interfaces and its own orientation of the contact, which takes the strain. The learned potential PET-MAD chose each cell's endings and arrangement. Our DFT code then relaxed all but the semiconductor's middle in r²SCAN (PAW, 480 eV). A barrier joins r²SCAN's Fermi level to the bulk's HSE06 band edges through the electrostatic potential in that middle, with spin–orbit coupling in the valence edge. It is the named face's, and the interface energy is the mean of that face's and the opposite one's. The interface energy is against the bulk semiconductor and the strained contact, whose strain energy is the learned potential's, at the chemical potentials given, which are in the middle of any range that is left free, and against the pure element for any added atoms. That with no reservoir has each cell at the potentials that favour it least, of those that the two crystals allow with the difference between the two mixed elements held as given. A relaxation has settled once its forces are under 0.12 eV/Å and the next step promises under 0.03 eV, or once they are under 0.35 eV/Å and two steps have gained under 0.03 eV.", "check_against_measurements": {"summary": "This method failed its comparison with measurements on such contacts. Against published electron barriers of 13 contacts on GaN and AlN, it was 1.16 eV off (root mean square), though studies of n-type and p-type layers differ by more than that among themselves. Within one study, the difference between two contacts was 1.00 eV off, which is worse than the 0.42 eV of predicting none. AlGaN₂, BN, most compounds and interface energies are unchecked. That comparison came before the search was made to favour stoichiometric faces, and a rerun of most of its cases was still worse than predicting none. The calculated gaps of GaN and AlN are 3.15 and 5.61 eV, against a measured 3.43 (Liu et al., MRS Proceedings) and 6.02 (Physical Review B 82, 075208, 2010). So these values are this method's, and aren't known to be a real contact's.", "properties": {}}, "notes": ["with one cell, the barrier is that of the arrangement found, and another search could give a different one", "this face is nonpolar, but the ordered crystal's two sides differ, so the barrier is one side's, and is rough, as the potential's slope in the semiconductor's middle is followed in a straight line to the face", "every interface is clean and at 0 K; the search lets the outer 3 to 4 Å of each crystal mix, which for a reactive metal can take up most or all of the contact, as that may be only 11 Å thick", "the search is short and can miss the lowest arrangement, and the barriers have no image lowering or band bending", "the k-mesh is shifted to leave out the zone's centre, so states at a band's very edge aren't sampled; a negative barrier means that the Fermi level lies in the band, and its size is rough", "VASP supplied the band edges' small steps from the k-mesh to the true extrema, and the spin–orbit shift", "the two mixed elements' chemical potentials differ as the energies of formation of AlN and GaN do, or as nearly as the contact allows", "in choosing the cells, any more or less N than a stoichiometric face has was priced at whichever end of the semiconductor's range of chemical potentials favours it least", "AlGaN₂ is an ordered crystal, which stands for the alloy with equal parts"], "electron_barrier_eV": 1.92, "hole_barrier_eV": 2.26, "hse06_band_gap_eV": 4.18, "interface_energy_J_per_m2": 0.62, "interface_energy_with_no_reservoir_J_per_m2": 1.5, "values_are": "means over the cells", "cells_without_a_result": 0, "barrier_standard_error_eV": 0.27, "barrier_standard_error_is": "from the 0.27 eV by which such a contact's cells usually scatter", "chemical_potentials_against_the_elements_eV": {"Al": -2.6, "Ga": -0.65, "N": -0.65, "Sc": -1.14, "H": -0.57}, "cells": [{"contact_face": "(100)", "contact_strains_percent": [0.9, -6.6], "area_angstrom2": 64.1, "formula": "H62Al38Ga40N80Sc36", "electron_barrier_eV": 1.92, "hole_barrier_eV": 2.26, "interface_energy_J_per_m2": 0.62, "rough_electron_barrier_at_the_opposite_face_eV": 1.75, "k_mesh": [4, 4, 1], "largest_force_eV_per_angstrom": 0.099, "relaxation_settled": true, "thickest_mixed_layer_angstrom": 0.0, "contact_atoms": 98, "contact_atoms_over_3.6_angstrom_from_the_semiconductors": 58, "structure_from_the_learned_potential": {"lattice_angstrom": [[6.291, 0.0, 0.0], [0.0, 10.195, 0.0], [-3.139, -1.836, 41.332]], "species": ["Sc", "Sc", "Sc", "Sc", "Sc", "Sc", "H", "H", "H", "H", "H", "H", "H", "H", "H", "H", "H", "H", "Sc", "Sc", "Sc", "Sc", "Sc", "Sc", "N", "N", "Ga", "Ga", "Ga", "Ga", "N", "N", "Al", "Al", "N", "N", "N", "N", "Al", "Al", "N", "N", "Ga", "Ga", "Ga", "Ga", "N", "N", "Al", "Al", "N", "N", "N", "N", "Al", "Al", "N", "N", "N", "N", "Ga", "Ga", "Ga", "Ga", "Al", "N", "Al", "N", "Al", "N", "Al", "N", "Ga", "N", "Ga", "N", "Ga", "N", "Ga", "N", "Al", "N", "Al", "N", "Al", "N", "Al", "N", "Ga", "N", "Ga", "N", "Ga", "N", "Ga", "N", "Al", "N", "Al", "N", "Al", "N", "Al", "N", "Ga", "N", "Ga", "N", "Ga", "N", "Ga", "N", "Al", "N", "Al", "N", "Al", "N", "Al", "N", "Ga", "N", "Ga", "N", "Ga", "N", "Ga", "N", "Al", "N", "Al", "N", "Al", "N", "Al", "N", "Ga", "N", "Ga", "N", "Ga", "N", "Ga", "N", "Al", "Al", "Al", "Al", "N", "N", "N", "N", "N", "N", "N", "N", "Ga", "Ga", "Ga", "Ga", "Al", "Al", "Al", "Al", "N", "N", "N", "N", "N", "N", "Ga", "Ga", "N", "N", "Ga", "Ga", "Al", "Al", "N", "N", "N", "N", "Sc", "Sc", "H", "H", "Sc", "Sc", "Sc", "Sc", "H", "H", "H", "H", "H", "H", "H", "H", "H", "H", "H", "H", "Sc", "Sc", "Sc", "Sc", "Sc", "Sc", "H", "H", "H", "H", "H", "H", "H", "H", "H", "H", "H", "H", "Sc", "Sc", "Sc", "Sc", "Sc", "Sc", "H", "H", "H", "H", "H", "H", "H", "H", "H", "H", "H", "H", "Sc", "Sc", "Sc", "Sc", "Sc", "Sc", "H", "H", "H", "H", "H", "H", "H", "H", "H", "H", "H", "H"], "cartesian_positions_angstrom": [[3.151, 5.392, -17.174], [0.003, 5.392, -17.173], [0.007, 2.003, -17.038], [3.15, 2.004, -17.037], [0.006, 8.766, -16.971], [3.15, 8.766, -16.97], [1.577, 5.361, -15.959], [4.722, 5.379, -15.95], [3.13, 3.749, -15.926], [0.027, 3.749, -15.925], [3.182, 6.99, -15.841], [6.266, 6.991, -15.841], [3.133, 0.307, -15.814], [0.018, 0.307, -15.814], [1.578, 2.078, -15.75], [4.724, 2.046, -15.745], [4.725, 8.793, -15.709], [1.578, 8.705, -15.674], [4.724, 3.863, -14.663], [1.579, 3.938, -14.544], [1.58, 6.756, -14.521], [4.722, 0.298, -14.431], [1.576, 0.452, -14.422], [4.725, 6.651, -14.362], [3.146, 5.302, -13.631], [0.007, 5.302, -13.631], [0.069, 8.472, -13.101], [3.086, 8.472, -13.101], [6.226, 2.302, -13.054], [3.218, 2.301, -13.053], [3.145, 0.311, -13.009], [0.002, 0.311, -13.01], [3.147, 5.054, -11.616], [0.003, 5.054, -11.615], [6.289, 3.158, -11.337], [3.146, 3.158, -11.336], [0.002, 8.358, -11.191], [3.142, 8.358, -11.19], [3.146, 10.223, -11.125], [-0.0, 10.223, -11.126], [4.719, 5.641, -10.646], [1.573, 5.638, -10.644], [4.718, 7.592, -10.438], [1.572, 7.587, -10.426], [1.572, 2.562, -10.398], [4.718, 2.566, -10.385], [1.572, 0.622, -10.325], [4.718, 0.624, -10.325], [1.573, 5.107, -8.712], [4.718, 5.111, -8.71], [1.572, 3.227, -8.617], [4.718, 8.28, -8.618], [4.718, 3.232, -8.609], [1.572, 8.282, -8.612], [1.573, 10.181, -8.541], [4.718, 10.179, -8.54], [0.0, 5.673, -7.787], [3.145, 5.673, -7.787], [6.29, 0.581, -7.679], [3.146, 0.581, -7.679], [6.29, 7.63, -7.708], [3.146, 7.63, -7.708], [0.001, 2.554, -7.702], [3.144, 2.554, -7.702], [3.146, 0.002, -5.873], [3.145, 8.302, -5.903], [3.146, 5.111, -5.921], [3.145, 3.218, -5.904], [0.001, 0.002, -5.873], [-0.001, 8.302, -5.903], [0.001, 5.111, -5.921], [0.0, 3.218, -5.904], [1.573, 7.647, -4.994], [1.573, 5.681, -4.994], [1.573, 2.55, -4.994], [1.573, 0.584, -4.994], [4.718, 7.647, -4.994], [4.718, 5.681, -4.994], [4.718, 2.55, -4.994], [4.718, 0.584, -4.994], [4.718, 0.012, -3.178], [4.718, 8.314, -3.178], [4.718, 5.109, -3.178], [4.718, 3.217, -3.178], [1.573, 0.012, -3.178], [1.573, 8.314, -3.178], [1.573, 5.109, -3.178], [1.573, 3.217, -3.178], [3.145, 7.647, -2.27], [3.145, 5.681, -2.27], [3.145, 2.55, -2.27], [3.145, 0.584, -2.27], [0.0, 7.647, -2.27], [0.0, 5.681, -2.27], [0.0, 2.55, -2.27], [0.0, 0.584, -2.27], [0.0, 0.012, -0.454], [0.0, 8.314, -0.454], [0.0, 5.109, -0.454], [0.0, 3.217, -0.454], [3.145, 0.012, -0.454], [3.145, 8.314, -0.454], [3.145, 5.109, -0.454], [3.145, 3.217, -0.454], [4.718, 7.647, 0.454], [4.718, 5.681, 0.454], [4.718, 2.55, 0.454], [4.718, 0.584, 0.454], [1.573, 7.647, 0.454], [1.573, 5.681, 0.454], [1.573, 2.55, 0.454], [1.573, 0.584, 0.454], [1.573, 0.012, 2.27], [1.573, 8.314, 2.27], [1.573, 5.109, 2.27], [1.573, 3.217, 2.27], [4.718, 0.012, 2.27], [4.718, 8.314, 2.27], [4.718, 5.109, 2.27], [4.718, 3.217, 2.27], [0.0, 7.647, 3.178], [0.0, 5.681, 3.178], [0.0, 2.55, 3.178], [0.0, 0.584, 3.178], [3.145, 7.647, 3.178], [3.145, 5.681, 3.178], [3.145, 2.55, 3.178], [3.145, 0.584, 3.178], [3.145, 0.012, 4.994], [3.145, 8.314, 4.994], [3.145, 5.109, 4.994], [3.145, 3.217, 4.994], [0.0, 0.012, 4.994], [0.0, 8.314, 4.994], [0.0, 5.109, 4.994], [0.0, 3.217, 4.994], [1.573, 7.654, 5.902], [1.572, 5.689, 5.888], [1.573, 2.549, 5.897], [1.572, 0.585, 5.914], [4.718, 7.654, 5.902], [4.718, 5.689, 5.888], [4.718, 2.549, 5.897], [4.718, 0.585, 5.914], [4.719, 5.11, 7.679], [1.573, 5.11, 7.679], [4.719, 10.209, 7.725], [1.574, 10.209, 7.725], [1.573, 3.213, 7.724], [4.718, 3.213, 7.724], [4.718, 8.316, 7.738], [1.573, 8.316, 7.738], [3.146, 5.691, 8.568], [6.291, 5.691, 8.569], [3.146, 0.584, 8.649], [6.291, 0.584, 8.649], [3.146, 2.547, 8.624], [6.291, 2.546, 8.624], [6.291, 7.653, 8.636], [3.146, 7.653, 8.636], [3.146, 5.108, 10.341], [6.292, 5.108, 10.341], [0.002, 10.208, 10.454], [3.147, 10.208, 10.453], [3.146, 3.218, 10.462], [6.292, 3.218, 10.461], [0.001, 8.319, 10.487], [3.147, 8.319, 10.487], [1.573, 5.729, 11.191], [4.718, 5.729, 11.191], [4.719, 2.542, 11.362], [1.574, 2.542, 11.362], [4.718, 0.587, 11.383], [1.573, 0.587, 11.383], [4.72, 7.689, 11.408], [1.574, 7.689, 11.408], [1.576, 5.09, 12.929], [4.718, 5.09, 12.929], [1.578, 3.21, 13.182], [4.725, 3.21, 13.182], [4.721, 8.216, 13.331], [1.576, 8.216, 13.331], [4.731, 0.066, 13.416], [1.586, 0.066, 13.416], [0.014, 0.996, 13.925], [3.159, 1.001, 13.926], [0.004, 7.215, 14.35], [3.15, 7.214, 14.351], [3.151, 3.296, 14.496], [0.005, 3.304, 14.498], [3.154, 5.189, 15.676], [0.008, 5.187, 15.676], [3.15, 8.655, 15.757], [0.005, 8.655, 15.757], [4.721, 6.989, 15.771], [1.575, 6.989, 15.771], [4.721, 0.184, 15.796], [1.575, 0.184, 15.796], [4.721, 3.5, 15.865], [1.578, 3.5, 15.865], [0.008, 1.934, 15.911], [3.153, 1.931, 15.912], [4.726, 5.27, 16.921], [1.581, 5.27, 16.921], [1.578, 8.699, 16.947], [4.724, 8.699, 16.947], [1.581, 1.807, 17.032], [4.727, 1.807, 17.032], [1.581, 3.563, 18.143], [1.581, 0.137, 18.183], [1.58, 6.964, 18.122], [4.727, 3.563, 18.143], [4.727, 0.137, 18.183], [4.726, 6.964, 18.122], [3.153, 1.838, 18.283], [3.151, 8.666, 18.224], [3.153, 5.263, 18.196], [0.008, 1.837, 18.283], [0.005, 8.666, 18.224], [0.007, 5.263, 18.196], [0.009, 0.138, 19.453], [0.008, 6.958, 19.412], [0.009, 3.569, 19.42], [3.154, 0.138, 19.453], [3.154, 6.958, 19.412], [3.154, 3.569, 19.42], [0.011, 1.856, 20.583], [0.01, 8.637, 20.615], [0.009, 5.262, 20.579], [3.155, 1.856, 20.583], [3.155, 8.637, 20.615], [3.155, 5.262, 20.579], [1.581, 0.137, 20.693], [1.58, 6.962, 20.67], [1.581, 3.56, 20.655], [4.727, 0.138, 20.692], [4.726, 6.962, 20.67], [4.727, 3.561, 20.654], [4.728, 8.64, 21.879], [4.728, 5.272, 21.834], [4.728, 1.844, 21.826], [1.582, 8.639, 21.878], [1.582, 5.272, 21.836], [1.583, 1.844, 21.827], [4.729, 0.151, 23.046], [4.729, 6.948, 23.085], [4.728, 3.555, 22.952], [1.584, 0.148, 23.047], [1.583, 6.943, 23.085], [1.583, 3.558, 22.953], [0.01, 8.635, 23.157], [0.01, 5.28, 23.102], [0.008, 1.838, 23.077], [3.154, 8.635, 23.157], [3.153, 5.28, 23.102], [3.156, 1.838, 23.077]]}, "structure_relaxed_in_r2scan": {"lattice_angstrom": [[6.291, 0.0, 0.0], [0.0, 10.195, 0.0], [-3.141, -1.782, 41.33]], "species": ["Sc", "Sc", "Sc", "Sc", "Sc", "Sc", "H", "H", "H", "H", "H", "H", "H", "H", "H", "H", "H", "H", "Sc", "Sc", "Sc", "Sc", "Sc", "Sc", "N", "N", "Ga", "Ga", "Ga", "Ga", "N", "N", "Al", "Al", "N", "N", "N", "N", "Al", "Al", "N", "N", "Ga", "Ga", "Ga", "Ga", "N", "N", "Al", "Al", "N", "N", "N", "N", "Al", "Al", "N", "N", "N", "N", "Ga", "Ga", "Ga", "Ga", "Al", "N", "Al", "N", "Al", "N", "Al", "N", "Ga", "N", "Ga", "N", "Ga", "N", "Ga", "N", "Al", "N", "Al", "N", "Al", "N", "Al", "N", "Ga", "N", "Ga", "N", "Ga", "N", "Ga", "N", "Al", "N", "Al", "N", "Al", "N", "Al", "N", "Ga", "N", "Ga", "N", "Ga", "N", "Ga", "N", "Al", "N", "Al", "N", "Al", "N", "Al", "N", "Ga", "N", "Ga", "N", "Ga", "N", "Ga", "N", "Al", "N", "Al", "N", "Al", "N", "Al", "N", "Ga", "N", "Ga", "N", "Ga", "N", "Ga", "N", "Al", "Al", "Al", "Al", "N", "N", "N", "N", "N", "N", "N", "N", "Ga", "Ga", "Ga", "Ga", "Al", "Al", "Al", "Al", "N", "N", "N", "N", "N", "N", "Ga", "Ga", "N", "N", "Ga", "Ga", "Al", "Al", "N", "N", "N", "N", "Sc", "Sc", "H", "H", "Sc", "Sc", "Sc", "Sc", "H", "H", "H", "H", "H", "H", "H", "H", "H", "H", "H", "H", "Sc", "Sc", "Sc", "Sc", "Sc", "Sc", "H", "H", "H", "H", "H", "H", "H", "H", "H", "H", "H", "H", "Sc", "Sc", "Sc", "Sc", "Sc", "Sc", "H", "H", "H", "H", "H", "H", "H", "H", "H", "H", "H", "H", "Sc", "Sc", "Sc", "Sc", "Sc", "Sc", "H", "H", "H", "H", "H", "H", "H", "H", "H", "H", "H", "H"], "cartesian_positions_angstrom": [[3.145, 5.398, -17.177], [-0.001, 5.398, -17.177], [-0.001, 2.009, -17.007], [3.145, 2.009, -17.007], [-0.0, 8.789, -16.975], [3.145, 8.789, -16.975], [1.572, 5.4, -15.948], [4.718, 5.407, -15.946], [3.144, 3.771, -15.899], [0.001, 3.771, -15.899], [3.146, 7.009, -15.856], [6.289, 7.008, -15.856], [3.142, 0.311, -15.805], [0.003, 0.311, -15.804], [1.572, 2.092, -15.717], [4.718, 2.086, -15.714], [4.717, 8.724, -15.678], [1.572, 8.718, -15.676], [4.718, 3.941, -14.581], [1.572, 3.941, -14.573], [1.572, 6.781, -14.486], [4.718, 0.36, -14.409], [1.572, 0.372, -14.405], [4.718, 6.782, -14.486], [3.145, 5.35, -13.611], [0.002, 5.35, -13.611], [0.002, 8.493, -13.115], [3.142, 8.493, -13.115], [6.285, 2.311, -13.09], [3.15, 2.311, -13.09], [3.146, 0.332, -12.989], [-0.002, 0.332, -12.989], [3.145, 5.077, -11.627], [0.0, 5.077, -11.627], [6.29, 3.174, -11.354], [3.146, 3.174, -11.354], [0.0, 8.364, -11.192], [3.145, 8.364, -11.192], [3.145, 10.232, -11.128], [-0.0, 10.232, -11.128], [4.718, 5.646, -10.621], [1.573, 5.647, -10.621], [4.718, 7.6, -10.438], [1.572, 7.601, -10.436], [1.572, 2.582, -10.413], [4.718, 2.581, -10.412], [1.572, 0.636, -10.316], [4.718, 0.635, -10.315], [1.573, 5.116, -8.723], [4.718, 5.115, -8.723], [1.573, 3.234, -8.613], [4.718, 8.29, -8.606], [4.718, 3.233, -8.612], [1.572, 8.292, -8.605], [1.573, 10.191, -8.546], [4.718, 10.19, -8.545], [-0.001, 5.677, -7.778], [3.146, 5.678, -7.778], [6.29, 0.59, -7.672], [3.146, 0.59, -7.672], [6.291, 7.634, -7.712], [3.145, 7.634, -7.712], [0.0, 2.559, -7.712], [3.145, 2.559, -7.712], [3.145, 0.003, -5.878], [3.145, 8.304, -5.896], [3.145, 5.111, -5.93], [3.145, 3.217, -5.9], [0.0, 0.003, -5.878], [-0.0, 8.304, -5.896], [-0.0, 5.111, -5.93], [0.0, 3.217, -5.9], [1.573, 7.647, -4.994], [1.573, 5.681, -4.994], [1.573, 2.55, -4.994], [1.573, 0.584, -4.994], [4.718, 7.647, -4.994], [4.718, 5.681, -4.994], [4.718, 2.55, -4.994], [4.718, 0.584, -4.994], [4.718, 0.012, -3.178], [4.718, 8.314, -3.178], [4.718, 5.109, -3.178], [4.718, 3.217, -3.178], [1.573, 0.012, -3.178], [1.573, 8.314, -3.178], [1.573, 5.109, -3.178], [1.573, 3.217, -3.178], [3.145, 7.647, -2.27], [3.145, 5.681, -2.27], [3.145, 2.55, -2.27], [3.145, 0.584, -2.27], [0.0, 7.647, -2.27], [0.0, 5.681, -2.27], [0.0, 2.55, -2.27], [0.0, 0.584, -2.27], [0.0, 0.012, -0.454], [0.0, 8.314, -0.454], [0.0, 5.109, -0.454], [0.0, 3.217, -0.454], [3.145, 0.012, -0.454], [3.145, 8.314, -0.454], [3.145, 5.109, -0.454], [3.145, 3.217, -0.454], [4.718, 7.647, 0.454], [4.718, 5.681, 0.454], [4.718, 2.55, 0.454], [4.718, 0.584, 0.454], [1.573, 7.647, 0.454], [1.573, 5.681, 0.454], [1.573, 2.55, 0.454], [1.573, 0.584, 0.454], [1.573, 0.012, 2.27], [1.573, 8.314, 2.27], [1.573, 5.109, 2.27], [1.573, 3.217, 2.27], [4.718, 0.012, 2.27], [4.718, 8.314, 2.27], [4.718, 5.109, 2.27], [4.718, 3.217, 2.27], [0.0, 7.647, 3.178], [0.0, 5.681, 3.178], [0.0, 2.55, 3.178], [0.0, 0.584, 3.178], [3.145, 7.647, 3.178], [3.145, 5.681, 3.178], [3.145, 2.55, 3.178], [3.145, 0.584, 3.178], [3.145, 0.012, 4.994], [3.145, 8.314, 4.994], [3.145, 5.109, 4.994], [3.145, 3.217, 4.994], [0.0, 0.012, 4.994], [0.0, 8.314, 4.994], [0.0, 5.109, 4.994], [0.0, 3.217, 4.994], [1.573, 7.652, 5.908], [1.573, 5.689, 5.882], [1.573, 2.547, 5.903], [1.573, 0.585, 5.908], [4.718, 7.652, 5.908], [4.718, 5.689, 5.882], [4.718, 2.547, 5.903], [4.718, 0.585, 5.908], [4.718, 5.107, 7.682], [1.573, 5.107, 7.682], [4.718, 10.206, 7.732], [1.573, 10.206, 7.732], [1.573, 3.21, 7.72], [4.718, 3.21, 7.72], [4.718, 8.312, 7.731], [1.573, 8.312, 7.731], [3.146, 5.687, 8.561], [6.291, 5.687, 8.561], [3.146, 0.582, 8.643], [6.291, 0.583, 8.643], [3.146, 2.541, 8.635], [6.291, 2.541, 8.635], [6.291, 7.65, 8.645], [3.146, 7.65, 8.645], [3.146, 5.097, 10.346], [6.291, 5.097, 10.346], [0.001, 10.215, 10.473], [3.146, 10.215, 10.473], [3.146, 3.202, 10.454], [6.291, 3.202, 10.454], [0.001, 8.324, 10.474], [3.146, 8.324, 10.473], [1.573, 5.721, 11.179], [4.719, 5.721, 11.179], [4.719, 2.531, 11.394], [1.573, 2.531, 11.394], [4.719, 0.576, 11.392], [1.573, 0.576, 11.392], [4.719, 7.684, 11.4], [1.574, 7.684, 11.4], [1.575, 5.14, 12.934], [4.718, 5.14, 12.935], [1.574, 3.26, 13.175], [4.72, 3.26, 13.175], [4.72, 8.156, 13.311], [1.574, 8.156, 13.311], [4.719, 0.0, 13.452], [1.574, -0.0, 13.452], [0.001, 0.971, 13.812], [3.147, 0.974, 13.812], [0.002, 7.177, 14.4], [3.147, 7.177, 14.4], [3.147, 3.407, 14.483], [0.002, 3.411, 14.484], [3.148, 5.317, 15.674], [0.002, 5.317, 15.674], [3.148, 8.736, 15.678], [0.003, 8.736, 15.678], [4.72, 7.049, 15.787], [1.575, 7.049, 15.787], [4.721, 0.252, 15.721], [1.575, 0.252, 15.721], [4.72, 3.584, 15.88], [1.575, 3.584, 15.88], [0.003, 1.981, 15.872], [3.148, 1.979, 15.872], [4.721, 5.342, 16.918], [1.575, 5.342, 16.918], [1.575, 8.784, 16.92], [4.721, 8.784, 16.919], [1.575, 1.863, 17.011], [4.721, 1.863, 17.011], [1.576, 3.627, 18.13], [1.576, 0.2, 18.166], [1.576, 7.044, 18.1], [4.721, 3.627, 18.13], [4.721, 0.2, 18.165], [4.721, 7.044, 18.1], [3.148, 1.905, 18.282], [3.148, 8.735, 18.204], [3.148, 5.325, 18.205], [0.003, 1.905, 18.282], [0.003, 8.735, 18.204], [0.003, 5.325, 18.205], [0.003, 0.202, 19.422], [0.003, 7.035, 19.389], [0.003, 3.624, 19.42], [3.148, 0.202, 19.422], [3.148, 7.035, 19.389], [3.149, 3.624, 19.42], [0.004, 1.908, 20.58], [0.003, 8.706, 20.61], [0.003, 5.338, 20.56], [3.148, 1.908, 20.58], [3.149, 8.706, 20.61], [3.149, 5.338, 20.56], [1.576, 0.196, 20.694], [1.576, 7.034, 20.666], [1.576, 3.623, 20.666], [4.721, 0.196, 20.694], [4.721, 7.034, 20.666], [4.721, 3.624, 20.666], [4.722, 8.705, 21.892], [4.722, 5.343, 21.82], [4.722, 1.901, 21.832], [1.576, 8.704, 21.892], [1.576, 5.344, 21.819], [1.576, 1.9, 21.834], [4.722, 0.218, 23.05], [4.722, 7.007, 23.071], [4.722, 3.624, 22.954], [1.576, 0.216, 23.049], [1.576, 7.006, 23.071], [1.576, 3.626, 22.953], [0.003, 8.708, 23.177], [0.004, 5.347, 23.112], [0.002, 1.891, 23.101], [3.149, 8.708, 23.177], [3.148, 5.347, 23.112], [3.15, 1.891, 23.101]]}}], "notes_on_the_results": {"notes": ["the search could add or remove atoms at the chemical potentials given, as if from a reservoir, and the interface energy includes what that gained; had the two crystals been their only source, with pure elements left over or the alloy's proportions shifted, the same cells would give 1.50 J/m², or less if those elements reacted in turn"]}, "run_times": ["structure search with the learned potential PET-MAD (256 atoms): 1,401 s on 16 vCPUs (AMD EPYC).", "r²SCAN relaxation in our DFT code (256 atoms): 338 s on 16 vCPUs (AMD EPYC).", "r²SCAN single point in our DFT code (256 atoms): 1,147 s on 16 vCPUs (AMD EPYC)."]}